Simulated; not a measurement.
{"defect": "Al in place of Ga", "passivant": "H", "place": "2.3 Å into the β-Ga₂O₃ from interface 1, β-Ga₂O₃(-201) under amorphous Al₂O₃", "stack": "amorphous Al₂O₃ on β-Ga₂O₃(-201)", "series": ["H beside an impurity on one Ga site of β-Ga₂O₃ (at Ga49) in a stack of amorphous Al₂O₃ on β-Ga₂O₃(-201), by the impurity", "H beside Al on the Ga site of β-Ga₂O₃ in a stack of amorphous Al₂O₃ on β-Ga₂O₃(-201), by its depth at interface 1, β-Ga₂O₃(-201) under amorphous Al₂O₃"], "model": "The clean cell has 270 atoms and is 10.6 × 10.6 Å in the plane. It repeats 14 Å of β-Ga₂O₃ and 11 Å of amorphous Al₂O₃, with no vacuum. The periodic stack has 14 Å of β-Ga₂O₃(-201), at its own lattice, and 11 Å of amorphous Al₂O₃, with two abrupt interfaces and no hydrogen. The glass was melted and quenched between the crystal's faces, with springs to keep the crystal whole, on the learned potential NEP89, and then annealed on the learned potential PET-MAD, while a restraint kept the layers from polarising along the normal. This one was chosen from 8 that r²SCAN relaxed, by their energies, gaps, built-in fields and odd coordinations. r²SCAN aged it by keeping whichever of 350 local disturbances lowered it, and relaxed its atoms and its period. It keeps a mean in-plane tension of 4 GPa, the interfaces' own included. It is one model of many possible local structures. The Al₂O₃ has partly ordered, following the crystal, with its O in five planes, so it is no true glass, though its band edges are taken as the glass's.", "method": "Plane-wave PAW DFT in our DFT code, with waves that fade out about a cutoff of 510 eV and end at 561, the one k-point (¼, ¼, ¼) and 0.01 eV of Gaussian smearing. The meta-GGA r²SCAN and the screened hybrid HSE06 each relaxed all the atoms, at a fixed lattice. The learned potential PET-MAD, which knows no charge, relaxed 46 starts of the bare defect and 78 with the passivant, and proposed their forms. Rough neutral single points, and then the relaxed states' orbitals, suggested which charges could be stable with the Fermi level between about 0.0 and 4.4 eV on HSE06's scale below. No charge past ±4 was tried, nor past ±2 in a cell that differs from the clean one only by an O atom or an added H. r²SCAN relaxed the likeliest forms, and any that were built by rule, with the charge 0 or −1 when bare and +1 or 0 with the passivant. In each charge that the bare defect or the passivated one held, it also relaxed any new form among the lowest two that another learned potential found from those forms and 32 or more distortions. For the bare and the passivated defect that search had two rounds, whose starts and forms are counted together, repeats included. The second had more and other distortions, and handed up to twice as many forms to r²SCAN. HSE06 relaxed the lowest of them, and further starts. Each charge's lowest state was then solved again with a free spin and a search for lower electronic states. A charge counts only if it stays at the defect, and its periodic images are removed by this study's own solution of Komsa and Pasquarello's model for layered dielectrics. The single points are only of the charges that HSE06 holds. So small a cell can't show a shallow level. A layer's band edges are calculated apart, in the same functional on a k-mesh, and lined up by the potential at its inner atoms. They are the bulk material's, and lack a thin layer's confinement, though a monolayer's are those of the lone sheet. A crystal's have r²SCAN's shift from spin–orbit coupling, which nothing else has, and a glass's lie in the tails of its bands. No energy has vibrations or temperature.", "known_errors": "Against 10 measured activation energies of H₂'s reaction with dangling bonds and of the H's loss, with zero-point terms, HSE06 was 0.35 eV off on average (16% of their size). That missed our marks, but beat predicting no change between like cases. The others' mean misses were: HISS 0.36 eV (17%), r²SCAN 0.39 eV (18%). At the Si and Ge of a channel, its barriers counted from H₂ in the gas were on average 0.33 eV too low (21%), and its energies to free an H atom 0.48 eV too high (18%). Some of the measured barriers count from H₂ dissolved in the oxide, which could move that first error by 0.1 eV (6%) either way. Those are all in Si, SiGe, SiC or SiO₂, and no other material's, passivant's or step's energy was checked. r²SCAN's anharmonic X–H stretches were on average 2.6% from 12 measured ones, some of them on free surfaces. That failed our check, as it did no better between like cases than predicting no change. Against 10 measured levels of dangling bonds at Si and SiC under SiO₂, HSE06 was 0.58 eV off on average (28% of the gap). That failed our check, as it did no better between like cases than predicting no change. On Si its +1/0 levels were on average 0.31 eV too low (28%), and its 0/−1 levels 0.13 eV too high (12%). On SiC those of a C adatom over a second-layer C, which may not be the measured centre, were 2.01 eV too high (62%). Against 46 measured levels of main-group defects in bulk crystals, placed in the middle of such stacks' channels, HSE06 gave a value for 43, and was 0.13 eV off on average (7% of the gap). That missed our marks, but beat predicting no change between like cases. Against 24 measured levels of transition metals placed likewise, HSE06 was 0.18 eV off on average (13% of the gap). That passed our check. Against 9 measured levels in insulators, which are less surely assigned, HSE06 gave a value for 7, and was 0.54 eV off on average (8% of the insulator's calculated gap), mostly too low. That missed our marks, but beat predicting no change between like cases. Against 36 measured valence offsets at insulators, HSE06 was 0.73 eV off on average (36% of their size), mostly too low. That missed our marks, but beat predicting no change between like cases. HSE06's isotropic hyperfine couplings were a median of 22% from 9 measured ones. That missed our marks, but beat predicting no change between like cases. This stack's HSE06 barrier for holes from β-Ga₂O₃ into amorphous Al₂O₃, as a mean over its interfaces, is 0.77 eV (14% of the latter layer's calculated gap) under the median of 3 laboratories' measurements, which span 0.8 eV. A 4×4 k-mesh moved r²SCAN's formation energies of seven defects by up to 0.03 eV (about 1%) in a stack on Si that is 12 Å wide, and a Si vacancy's by 0.18 eV (about 5%) in one of 11 Å. The search for forms had one round unless the method says two, and it can miss a lower one, above all in a glass. After one round, a harder search put some charge over 0.1 eV lower in r²SCAN in 18 of 70 random defects, by 0.55 eV on average (19% of those formation energies) and up to 1.3. After two, a third round did so in 8 of 50 others, by 0.47 eV on average (23% of those formation energies) and up to 1.0. A state with fewer than two unpaired electrons had our DFT code's light search for lower electronic states, and its standard one lowered none of 180 such states. In 139 defects, VASP's r²SCAN levels on the same structures differed by 0.02 eV on average (0.8% of the first layer's HSE06 gap). In 73 cases drawn at random, a wider search from another seed found a passivated form over 0.1 eV lower in r²SCAN for 21, by up to 3.44 eV (74% of its binding energy). In 69 cases, VASP's r²SCAN binding energy on the same structures differed by 0.03 eV on average (0.5%).", "notes": ["The lone interstitial: In HSE06's charge +1 it brings the new bond O105–H271.", "In HSE06 the valence band of amorphous Al₂O₃ reaches into the gap of β-Ga₂O₃, to 0.69 eV, so a level or a Fermi level under that lies in that band.", "Bare: None of the other charges that were tried gave HSE06 a deep level in that range. This cell can't show a shallow level.", "With the passivant: Other charges were tried only in r²SCAN, which gave none that HSE06 took up. This cell can't show a shallow level.", "With the passivant: In charge +1 it lies 3.4 Å into the β-Ga₂O₃ from interface 1, β-Ga₂O₃(-201) under amorphous Al₂O₃."], "conventions": "Edges, levels and orbitals count from each functional's own valence edge of β-Ga₂O₃, where that layer comes nearest to the bare defect, though a lone interstitial inside that layer counts from the edge at its own place. A built-in field makes that edge vary with depth, which moves any energy that changes the charge. A binding energy is what it takes to remove the passivant, and a reaction energy is negative where passivation gives energy off. An energy at an edge or at mid-gap has the Fermi level there in β-Ga₂O₃, and each defect in its lowest held charge. Atoms keep their numbers in the clean stack, added ones follow those, and z runs across the layers. Each near atom is at its periodic image nearest the defect, so a bond may cross the cell's edge. An IAO charge is an atom's charge in our DFT code's intrinsic atomic orbitals.", "band_edges_eV": {"HSE06": {"β-Ga₂O₃": {"valence": 0.0, "conduction": 4.19}, "amorphous Al₂O₃": {"valence": 0.69, "conduction": 6.12}}, "HISS": {"β-Ga₂O₃": {"valence": 0.0, "conduction": 5.35}, "amorphous Al₂O₃": {"valence": 0.75, "conduction": 7.26}}, "TASK": {"β-Ga₂O₃": {"valence": 0.0, "conduction": 4.22}, "amorphous Al₂O₃": {"valence": 0.74, "conduction": 6.86}}, "r²SCAN": {"β-Ga₂O₃": {"valence": 0.0, "conduction": 3.02}, "amorphous Al₂O₃": {"valence": 0.68, "conduction": 5.05}}, "G₀W₀ from HSE06, in the bulk crystal, on HSE06's scale, with no like correction to the defect's levels": {"known_error": "G₀W₀'s edges aren't shown to be better than the hybrids'. It has no vertex terms or vibrations, its gap of Si is 1.41 eV, or 26% over the 1.12 measured at room temperature, and a start from r²SCAN made seven crystals' gaps 6 to 15% narrower.", "β-Ga₂O₃": {"valence": -1.09, "conduction": 4.38}}}, "binding_energy_eV": {"against a free H atom": {"at the valence edge": {"HSE06": 5.36, "HISS": 6.0, "r²SCAN": 4.5}, "at mid-gap": {"HSE06": 3.26, "HISS": 3.33, "r²SCAN": 2.99}, "at the conduction edge": {"HSE06": 1.16, "HISS": 0.65, "r²SCAN": 1.48}}, "against interstitial H, as found at one place 4.3 Å into the β-Ga₂O₃": {"at the valence edge, where HSE06 gives that the charge +1": {"HSE06": 0.05, "r²SCAN": 0.05}, "at mid-gap, where HSE06 gives that the charge +1": {"HSE06": 0.05, "r²SCAN": 0.05}, "at the conduction edge, where HSE06 gives that the charge +1": {"HSE06": 0.05, "r²SCAN": 0.05}}}, "reaction_energy_at_mid-gap_eV": {"exchanging atoms with H₂ molecules": {"HSE06": -0.99, "HISS": -1.07, "r²SCAN": -0.65}}, "effect on the gap of β-Ga₂O₃": {"bare, it is neutral across the gap; with the passivant, it has the charge +1 across the gap, as a fixed charge or an ionised donor": ["HSE06", "HISS", "r²SCAN"]}, "lowest_held_charges_as_the_Fermi_level_rises_through_that_gap": {"bare": {"HSE06": ["0"], "HISS": ["0"], "TASK": ["0"], "r²SCAN": ["0"]}, "passivated": {"HSE06": ["+1"], "HISS": ["+1"], "r²SCAN": ["+1"]}}, "charge_transition_levels_eV": {"bare": "No deep level was found.", "passivated": "No deep level was found."}, "agreement_of_the_functionals": {"spread_of_the_binding_energy_at_mid-gap": "0.34 eV, or 10% of HSE06's binding energy", "all_give_the_reaction_with_the_elements_one_sign": true, "all_give_one_effect_on_the_gap": true}, "bare_at_mid-gap_in_HSE06": [{"charge": "0", "net_spin_moment_mu_B": 0, "atoms": [{"atom": "Al271", "bonds_angstrom": {"O148": 1.876, "O101": 1.882, "O109": 1.9, "O115": 1.935, "O130": 1.979, "O126": 2.054}, "iao_charge": 1.26}], "new_bonds_angstrom": {"O101–Al271": 1.88, "O109–Al271": 1.9, "O115–Al271": 1.93, "O126–Al271": 2.05, "O130–Al271": 1.98, "O148–Al271": 1.88}, "largest_move_of_a_host_atom_angstrom": {"within 5 Å": 0.08, "beyond": 0.01}, "included_correction_for_periodic_images_eV": 0.0}], "passivated_in_HSE06": [{"charge": "+1", "net_spin_moment_mu_B": 0, "atoms": [{"atom": "Al271", "bonds_angstrom": {"O148": 1.871, "O101": 1.887, "O109": 1.906, "O115": 1.924, "O130": 1.965, "O126": 2.032}, "iao_charge": 1.26}, {"atom": "H272", "bonds_angstrom": {"O93": 1.038}, "iao_charge": 0.37}], "new_bonds_angstrom": {"O93–H272": 1.04, "O101–Al271": 1.89, "O109–Al271": 1.91, "O115–Al271": 1.92, "O126–Al271": 2.03, "O130–Al271": 1.97, "O148–Al271": 1.87}, "largest_move_of_a_host_atom_angstrom": {"within 5 Å": 0.19, "beyond": 0.06}, "included_correction_for_periodic_images_eV": 0.08, "near_atoms_angstrom": {"O93": [0.91, -0.94, -0.34], "Ga44": [-0.94, -1.29, -0.76], "Ga43": [1.34, 0.9, -0.77], "O109": [0.15, 1.93, 0.09], "O101": [-1.94, -0.08, 0.14], "Al271": [-1.38, 1.43, 1.12], "H272": [1.38, -1.43, -1.12], "O148": [-0.36, 0.4, 2.31], "O64": [-0.7, -1.44, -2.6], "Ga53": [1.95, -2.0, 1.24], "O66": [1.47, 0.65, -2.61], "O115": [-2.51, 2.58, 0.07], "O87": [2.04, -2.11, -2.22], "O130": [-0.95, 3.09, 2.08], "O126": [-3.07, 1.09, 2.2], "O112": [1.51, -3.7, 0.09], "O111": [3.66, -1.59, 0.11], "Ga37": [3.82, -1.73, -1.76], "Ga38": [1.61, -3.88, -1.77]}}], "hydrogen's_vibrations_in_r²SCAN": {"charge": "+1", "stretches_with_only_that_bond's_atoms_moving_per_cm": [{"bond": "O93–H272", "length_angstrom": 1.05, "with_H": {"harmonic": 2185, "anharmonic_fundamental": 1513}, "with_D": {"harmonic": 1591, "anharmonic_fundamental": 1186}}], "harmonic_modes_of_its_H_with_all_other_atoms_held_per_cm": [1321, 1350, 2105], "their_zero_point_energy_eV": {"H": 0.296, "D": 0.209}}, "higher_forms_with_the_passivant": {"charge +1": {"r²SCAN": [{"eV_higher": 0.07, "net_spin_moment_mu_B": 0, "new_bonds_angstrom": {"O101–Al271": 1.87, "O109–Al271": 2.1, "O109–H272": 0.97, "O115–Al271": 1.93, "O126–Al271": 1.93, "O130–Al271": 1.96, "O148–Al271": 1.85}}, {"eV_higher": 0.14, "net_spin_moment_mu_B": 0, "new_bonds_angstrom": {"O101–Al271": 2.05, "O101–H272": 0.97, "O109–Al271": 1.88, "O115–Al271": 1.92, "O126–Al271": 2.03, "O130–Al271": 1.9, "O148–Al271": 1.85}}, {"eV_higher": 0.26, "net_spin_moment_mu_B": 0, "new_bonds_angstrom": {"O101–Al271": 1.85, "O109–Al271": 1.87, "O115–Al271": 1.88, "O126–Al271": 2.02, "O130–Al271": 1.96, "O148–Al271": 2.1, "O148–H272": 1.01}}, {"eV_higher": 0.44, "net_spin_moment_mu_B": 0, "new_bonds_angstrom": {"O101–Al271": 1.88, "O109–Al271": 1.9, "O115–Al271": 1.87, "O126–Al271": 1.99, "O130–Al271": 1.94, "O148–Al271": 2.05, "O148–H272": 1.05}}, {"eV_higher": 0.63, "net_spin_moment_mu_B": 0, "new_bonds_angstrom": {"O101–Al271": 1.88, "O109–Al271": 1.9, "O115–Al271": 1.92, "O126–Al271": 2.05, "O130–Al271": 1.97, "O132–H272": 0.98, "O148–Al271": 1.88}}, {"eV_higher": 0.69, "net_spin_moment_mu_B": 0, "new_bonds_angstrom": {"O101–Al271": 1.87, "O109–Al271": 2.07, "O109–H272": 0.97, "O115–Al271": 1.91, "O126–Al271": 1.93, "O130–Al271": 1.98, "O148–Al271": 1.88}}]}}, "charges_tried_and_not_held_with_the_passivant": {"r²SCAN": {"0": "an electron lay in the stack's own empty states, wholly or in part"}}, "run_times": ["r²SCAN relaxation in our DFT code, 23 runs (270 to 271 atoms): 60 to 564 s each on 16 vCPUs (AMD EPYC, AMD EPYC 9755, AMD EPYC 9R45, Intel Xeon, Intel Xeon 6975P-C).", "search of the defect's forms with the learned potential PET-MAD, 6 runs (270 to 271 atoms): 168 to 428 s each on 16 vCPUs (AMD EPYC, Intel Xeon).", "r²SCAN single point with a search for lower states in our DFT code, 3 runs (270 to 271 atoms): 108 to 288 s each on 16 vCPUs (AMD EPYC, Intel Xeon 6975P-C, Intel Xeon Platinum 8488C).", "r²SCAN rough single points on the proposed forms in our DFT code, 15 runs (270 to 271 atoms): 62 to 859 s each on 16 vCPUs (AMD EPYC, AMD EPYC 9755, Intel Xeon, Intel Xeon 6975P-C).", "r²SCAN relaxation in our DFT code, 22 runs (270 to 271 atoms): 10 to 16 s each on one H100.", "relaxations with a learned potential, and not DFT, 9 runs (270 to 271 atoms): 8 to 17 s each on one shared H100.", "r²SCAN single point with a search for lower states in our DFT code, 3 runs (270 to 271 atoms): 11 to 12 s each on one H100.", "HSE06 relaxation in our DFT code, 4 runs (270 to 271 atoms): 278 to 2,872 s each on 16 vCPUs (AMD EPYC, Intel Xeon, Intel Xeon 6975P-C).", "HSE06 single point with a search for lower states in our DFT code, 3 runs (270 to 271 atoms): 558 to 872 s each on 32 vCPUs (AMD EPYC, Intel Xeon).", "HSE06 relaxation in our DFT code, 3 runs (270 to 271 atoms): 13 to 26 s each on one H100.", "HSE06 single point with a search for lower states in our DFT code, 2 runs (270 to 271 atoms): 35 to 36 s each on one H100.", "HISS single point with a search for lower states in our DFT code, 2 runs (270 to 271 atoms): 52 to 54 s each on one H100.", "HISS single point with a search for lower states in our DFT code (270 atoms): 734 s on 32 vCPUs (AMD EPYC).", "TASK single point with a search for lower states in our DFT code (270 atoms): 11 s on one H100.", "TASK single point with a search for lower states in our DFT code (270 atoms): 107 s on 16 vCPUs (AMD EPYC).", "r²SCAN displacements of hydrogen in our DFT code (271 atoms): 755 s on 16 vCPUs (AMD EPYC 9755)."]}